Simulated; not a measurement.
{"formula": "La2NiIr3Al4", "space_group": "P-4m2", "property": "plasma frequency and Fermi velocity", "method": {"name": "r²SCAN", "program": "The DFT code and BoltzTraP2 26.3.1", "known_error": "In our tests on 28 metals, its plasma frequencies missed the measured ones by 13% in the median and were mostly too high, most of all in the magnets Fe and FeSn, at 1.7 and 2.6 times the measured."}, "notes": ["BoltzTraP2 interpolated the bands from 126 irreducible k-points. The sums over the Fermi surface are at 300 K, without spin–orbit coupling. The plasma frequency is Drude's, unscreened. All electrons are taken to have one mean free path λ, which isn't calculated. Correlations that make electrons heavier are left out."], "structure": {"cell": {"a": 4.221, "c": 10.437}, "sites": [["La", "2g", 0, 0.5, 0.2438], ["Ni", "1a", 0, 0, 0], ["Ir", "1b", 0.5, 0.5, 0], ["Ir", "2g", 0, 0.5, 0.6358], ["Al", "1c", 0.5, 0.5, 0.5], ["Al", "1d", 0, 0, 0.5], ["Al", "2g", 0, 0.5, 0.8829]], "relaxed_in": "r²SCAN", "starting_structure": "a calculated one from the Alexandria database"}, "values": {"plasma_frequency_eV": 3.94, "rms_fermi_velocity_1e5_m_per_s": 4.43, "resistivity_times_mean_free_path_1e-16_ohm_m2": 14.5, "lowest_plasma_frequency_eV": 3.18, "highest_plasma_frequency_eV": 4.26, "resistivity_times_mean_free_path_along_best_axis_1e-16_ohm_m2": 12.1, "resistivity_times_mean_free_path_along_worst_axis_1e-16_ohm_m2": 24.1}, "ground_state": {"method": "r²SCAN", "program": "dft", "energy_above_hull_meV_per_atom": 34, "magnetic_order": "none"}, "notes_on_the_results": {"notes": ["The plasma frequency is 4.26 eV in the ab plane and 3.18 along c, with a root mean square of 3.94. On their own k-mesh, these sums have 0.56 states per eV and atom at the Fermi level.", "The resistivity times λ is 12.1 × 10⁻¹⁶ Ω m² in the ab plane and 24.1 along c, with a harmonic mean of 14.5."]}, "run_times": {"this_property": ["r²SCAN single point with band energies (10 atoms, 256 k-points, bands at 50 k-points): 10 s on 4 vCPUs (AMD EPYC).", "r²SCAN single point with band energies, 2 runs (10 atoms, 256 k-points): 11 s (bands at 126 k-points) and 21 s (bands at 320 k-points) on 16 vCPUs (AMD EPYC).", "BoltzTraP2, band interpolation and Boltzmann transport, 2 runs (10 atoms, 10 bands): 4 s (50 irreducible k-points) and 5 s (126 irreducible k-points) on 4 vCPUs (AMD EPYC).", "Together these used 9.8 vCPU-minutes."]}}